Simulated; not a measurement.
{"formula": "KTl2NpBr6", "space_group": "P2_1/c", "property": "band gap", "method": {"name": "HSE06, without phonons or spin–orbit coupling", "program": "dft", "known_error": "We have no test on such magnets, and in our tests on four magnetic dioxides of actinides HSE06 missed the measured gap by 0.3 eV on average."}, "notes": ["Spin–orbit coupling, which is left out, splits a partly filled f shell, and may change this gap markedly.", "Coordinates of k are in the reciprocal axes of the conventional cell.", "The remaining notes are on the crystal's structure and ground state.", "A partly filled 5f shell has several states in r²SCAN, and a calculation can end in one that is up to 0.1 eV per atom above the lowest, with another gap and another ranking of the magnetic orders.", "The ground state's moments on neptunium are the spins alone, without the orbital moments that spin–orbit coupling brings. The real moments on neptunium, and their order, may be quite different, or they may vanish.", "r²SCAN puts the filled 5f levels of neptunium too high and the empty ones too low, so the real gap may be much wider than r²SCAN's, as it was by 1.5 to 2 eV in our tests of three dioxides.", "r²SCAN+rVV10 can choose the wrong magnetic order, or give one to a crystal that really has none."], "caution": "The crystal's structure or ground state is in some doubt; see the notes after the results.", "structure": {"cell": {"a": 7.465, "b": 8.593, "c": 12.889, "beta": 121.21}, "sites": [["K", "2a", 0, 0, 0], ["Tl", "4e", 0.1993, 0.097, 0.743], ["Np", "2d", 0.5, 0, 0.5], ["Br", "4e", 0.1241, 0.1663, 0.4454], ["Br", "4e", 0.2792, 0.7062, 0.4279], ["Br", "4e", 0.4105, 0.0618, 0.2573]], "relaxed_in": "r²SCAN+rVV10", "starting_structure": "a calculated one from the Alexandria database"}, "values": {"band_gap_eV": 3.7, "gap_type": "direct", "valence_top_at": "Γ", "conduction_bottom_at": "Γ", "least_direct_gap_eV": 3.7, "band_gap_with_spin_orbit_eV": null}, "ground_state": {"method": "r²SCAN+rVV10", "program": "dft", "energy_above_hull_meV_per_atom": 46, "band_gap_eV": 1.9, "band_gap_with_spin_orbit_eV": 1.71, "magnetic_order": "ferromagnetic", "kind_of_order_is_decided_in_this_method": false}, "notes_on_the_results": {"notes": ["Both edges belong to the majority spin.", "The valence bands are as high at the zone-boundary point k = (0.5, 0.5, −0.5), to within 0.01 eV.", "HSE06 with spin–orbit coupling isn't set up here for magnets. The change that the coupling makes in r²SCAN+rVV10 would leave a gap of 3.51 eV, but what it does to this partly filled shell there needn't hold in HSE06.", "The remaining notes are on the crystal's structure and ground state.", "The magnetic order is undecided, since the lowest states are too close to rank with confidence."]}, "run_times": {"this_property": ["HSE06 single point with band energies, 2 runs (20 atoms, 12 k-points, bands at 8 k-points, spin-polarised): 8.7 to 12 min each on 32 vCPUs (Intel Xeon).", "PBEsol+U single point, 2 runs (20 atoms, 4 k-points, spin-polarised): 37 s to 5.3 min each on 4 vCPUs (Intel Xeon).", "PBEsol+U search for the lowest filling of the orbitals (20 atoms, 4 k-points, spin-polarised, light settings): 9.4 min on 4 vCPUs (Intel Xeon).", "Together these used 12 vCPU-hours."]}}